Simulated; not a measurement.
{"formula": "KCd2MoF8", "space_group": "P2/m", "property": "refractive index and optical absorption", "method": {"name": "r²SCAN+U by independent particles, moved to HSE06's gap, without excitons, local fields, phonons or spin–orbit coupling", "program": "dft", "known_error": "We have no test on magnets, and in our tests on 54 other crystals with direct gaps over 1.2 eV, it missed the refractive index measured below the gap by 3% on average."}, "notes": ["In a magnet one shift for all transitions is crude, and those within an ion's own shell, which colour many such crystals, are missing.", "The onsets share the error of HSE06's gap. In our one test on a magnet of a 4d or 5d metal HSE06's gap was about 2 eV wider than the measured one, and in 44 magnetic insulators of 3d metals it missed by 0.7 eV on average.", "The remaining notes are on the crystal's structure and ground state.", "The gap in r²SCAN+U may be too narrow, but a U on Mo or W can also open a gap in a crystal that is really a metal.", "r²SCAN+U can choose the wrong magnetic order, or give one to a crystal that really has none."], "caution": "Some of these results are doubtful; see the notes after them.", "values": {"refractive_index_at_long_wavelengths": 1.55, "electronic_permittivity": 2.42, "refractive_index_at_589_nm": 1.57, "refractive_index_at_589_nm_by_polarisation": {"at 22° from a": 1.55, "at 23° from c": 1.57, "along b": 1.59}, "birefringence_at_long_wavelengths": 0.036, "birefringence_at_589_nm": 0.038, "abbe_number": 47, "onset_of_direct_absorption_at_1_per_μm_eV": 4.14, "onset_above_band_gap_eV": 1.28, "onset_of_direct_absorption_at_10_per_μm_eV": 6.56, "direct_absorption_at_589_nm_per_μm": 0, "efficiency_of_an_ideal_solar_cell_0.5_μm_thick_by_direct_absorption_percent": 0.5}, "structure": {"cell": {"a": 4.949, "b": 7.195, "c": 5.211, "beta": 90.16}, "sites": [["K", "1a", 0, 0, 0], ["Cd", "2l", 0.5, 0.2497, 0.5], ["Mo", "1b", 0, 0.5, 0], ["F", "2m", 0.4057, 0, 0.7288], ["F", "2n", 0.3262, 0.5, 0.7396], ["F", "4o", 0.1555, 0.2972, 0.2366]], "relaxed_in": "r²SCAN+U (U = 2.7 eV on Mo)", "starting_structure": "a calculated one from the Alexandria database"}, "ground_state": {"method": "r²SCAN+U", "program": "dft", "energy_above_hull_meV_per_atom": 59, "magnetic_order": "ferromagnetic", "kind_of_order_is_decided_in_this_method": false}, "notes_on_the_results": {"notes": ["Every transition is moved up by 0.16 eV, which makes the least direct gap 2.97 eV, as in HSE06. The band gap in HSE06 is 2.86 eV, and without phonons nothing is absorbed between the two.", "The transition across r²SCAN+U's least direct gap, at Γ, is forbidden or nearly so: its Kane energy 2|p|²/m is under 0.01 eV. No transition at that point up to 3.0 eV higher has a mean Kane energy of 1 eV.", "Direct absorption that is under 1 per μm, but can still matter in a thick piece, begins at the least direct gap of 2.97 eV.", "Some polarisation reaches 1 per μm at 3.80 eV, but from 4.51 to 4.81 eV none does, and only at 5.82 eV do they all. The first polarisation lies at 39° from c and the last along b, 90° apart. In between, the strongest absorption falls back to 0.66 per μm, at 4.72 eV.", "Up to 10 eV, the mean ε₂, smoothed by 0.1 eV, has a peak of 2.2 at 8.7 eV.", "Sunlight (AM1.5G) offers 2.7 mA/cm² above the band gap of 2.86 eV, of which a film 500 nm thick on a mirror, with no reflection at its front, absorbs 0.2 by direct transitions. With only the radiative loss of a perfect absorber with that gap, a film's efficiency would be 0.5%.", "A weaker band lies below the main absorption, and the onset at 1 per μm may be either's.", "The remaining notes are on the crystal's structure and ground state.", "The magnetic order is undecided, since the lowest states are too close to rank with confidence.", "The gap depends on the order: in r²SCAN+U and on the same k-points, another state, with opposed spins and no net moment, has a gap that is 0.06 eV wider."]}, "run_times": {"this_property": ["HSE06 single point with band energies (12 atoms, 45 k-points, bands at 7 k-points, spin-polarised): 35 s on 16 vCPUs (Intel Xeon).", "PBEsol+U single point (12 atoms, 16 k-points, spin-polarised): 10 s on 4 vCPUs (Intel Xeon).", "HSE06 single point (12 atoms, 45 k-points, spin-polarised): 28 s on 16 vCPUs (Intel Xeon).", "r²SCAN+U single point with independent-particle optics (12 atoms, 224 k-points, 105 bands, k·p interpolation between the k-points, spin-polarised): 38 s on 16 vCPUs (Intel Xeon).", "r²SCAN+U single point with independent-particle optics (12 atoms, 224 k-points, 1 k-point for the optics, 26 empty bands, spin-polarised): 53 s on 16 vCPUs (Intel Xeon).", "Together these used 42 vCPU-minutes."]}}